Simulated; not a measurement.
{"formula": "YNiIO6", "space_group": "P312", "property": "relaxed structure and formation energy", "method": {"name": "r²SCAN", "program": "dft", "known_error": "On oxides and halides in our tests, it missed measured formation enthalpies by 0.07 eV per atom and volumes by 1% on average. Its competing phases and elements may have used any of our builds. Put on one zero, their energies agreed within 0.13 meV per atom in nine of ten, but about one magnetic run in fifty ended in another state."}, "notes": ["A learned potential took the relaxation's first steps, and DFT finished it. No distortion of lower symmetry was looked for, except any that an order of spins or orbitals brings, so the crystal may be unstable against one.", "The values with spin–orbit coupling rest on a further run, with no atom moved and the spins started along c. All the others leave it out.", "The hull is built from a list of measured and predicted phases of these elements, in the same method. Most of those were relaxed by a learned potential and then loosely by DFT, which in a few left the potential's cell as it was.", "In our tests the cohesive energies of 22 transition metals missed by 0.4 eV per atom on average, and a compound carries its elements' errors in proportion.", "Our list of phases has no other structure of this formula, so none was compared.", "Its gap is called direct or indirect in the zone of the magnetic cell, which is twice as large as the crystal's primitive cell and folds its bands.", "r²SCAN can choose the wrong magnetic order, or give one to a crystal that really has none."], "caution": "Some of these results are doubtful; see the notes after them.", "values": {"formation_energy_eV_per_atom": -1.605, "energy_above_hull_meV_per_atom": 0, "cohesive_energy_eV_per_atom": 4.61, "band_gap_eV": 2.32, "gap_is_direct": false, "least_direct_gap_eV": 2.36, "density_g_per_cm3": 5.57, "volume_Å3_per_atom": 12.27, "magnetic_order": "antiferromagnetic", "kind_of_order_is_decided_in_this_method": true, "net_moment_μB_per_formula_unit": 0.0, "formation_energy_with_spin_orbit_eV_per_atom": -1.595, "band_gap_with_spin_orbit_eV": 2.31, "dimensions_of_bonding": 3, "is_polar": false, "nearest_neighbours_Å": {"I–O": 1.88, "Ni–O": 2.04, "Y–O": 2.29}, "neighbours": {"Y": "6 O at 2.29 Å [YO₆ octahedron, angles 88 to 95°]", "Ni": "6 O at 2.04 Å [NiO₆ octahedron, angles 78 to 95°]", "I": "6 O at 1.88 Å [IO₆ octahedron]", "O": "1 I at 1.88 Å, 1 Ni at 2.04 Å (I–O–Ni 98°) and 1 Y at 2.29 Å"}, "shortest_distances_of_other_pairs_Å": {"Y–Ni": 3.83}, "lowest_mixture_of_other_formulas": [{"formula": "Y(IO3)3", "space_group": "P2_1/c", "share_of_atoms": 0.361, "formation_energy_eV_per_atom": -1.058, "structure_is_from": "the Materials Project"}, {"formula": "Y3IO8", "space_group": "P2_1/c", "share_of_atoms": 0.333, "formation_energy_eV_per_atom": -2.652, "structure_is_by_analogy": true}, {"formula": "Ni2O3", "space_group": "R-3c", "share_of_atoms": 0.278, "formation_energy_eV_per_atom": -1.069, "structure_is_by_analogy": true}, {"formula": "O2", "space_group": "C2/m", "share_of_atoms": 0.028, "formation_energy_eV_per_atom": -0.028, "structure_is_from": "the Materials Project"}], "energy_above_that_mixture_meV_per_atom": -41}, "structure": {"cell": {"a": 5.129, "c": 4.847}, "sites": [["Y", "1a", 0, 0, 0], ["Ni", "1d", "1/3", "2/3", 0.5], ["I", "1f", "2/3", "1/3", 0.5], ["O", "6l", 0.3708, 0.0234, 0.7194]], "relaxed_in": "r²SCAN", "before_relaxation": {"source": "a guess, made by putting other elements into another crystal's structure, and relaxing or resizing it with learned potentials", "space_group": "P312", "cell": {"a": 5.121, "c": 4.837}, "sites": [["Y", "1a", 0, 0, 0], ["Ni", "1d", "1/3", "2/3", 0.5], ["I", "1f", "2/3", "1/3", 0.5], ["O", "6l", 0.3709, 0.0237, 0.7193]]}}, "notes_on_the_results": {"notes": ["Through its 6 O, Y shares corners with 6 Ni and 6 I. Through its 6 O, Ni shares edges with 3 I, and corners with 6 Y. Through its 6 O, I shares edges with 3 Ni, and corners with 6 Y.", "The formation energy is relative to hcp Y (ferromagnetic in r²SCAN, unlike the real metal; the moments lower that metal by about 40 meV per Y atom), ferromagnetic fcc Ni, solid I₂ and O₂ molecules.", "The relaxed crystal is itself among the listed phases, one built by analogy with a form of LaNiIO₆.", "Without a U, the gap in r²SCAN of a compound with moments on an open d shell can be several times too narrow."]}, "run_times": {"relaxation_and_ground_state": ["The learned potential PET-OMat, first guess at the structure, which DFT may not use (9 atoms): 8 s on 4 vCPUs (AMD EPYC).", "r²SCAN single point, 9 runs: from 5 s (9 atoms, 96 k-points, light settings) to 57 s (9 atoms, 8×8×8 k-mesh, spin-polarised) on 4 vCPUs (Intel Xeon), summing to 4.0 min.", "r²SCAN single point, 2 runs (spin-polarised): 16 s (18 atoms, 256 k-points) and 48 s (36 atoms, 48 k-points, light settings) on 16 vCPUs.", "r²SCAN relaxation (9 atoms, 96 k-points, spin-polarised, 5 steps): 36 s on 4 vCPUs (Intel Xeon).", "r²SCAN single point with band energies, 2 runs (18 atoms, 256 k-points, spin-polarised): 43 s (bands at 22 k-points) and 80 s (bands at 100 k-points) on 16 vCPUs (Intel Xeon).", "r²SCAN single point with band energies (18 atoms, 36 k-points, bands at 14 k-points, spin-polarised): 58 s on 4 vCPUs (Intel Xeon).", "r²SCAN+SOC single point with band energies (18 atoms, 36 k-points, bands at 14 k-points): 20 s on 16 vCPUs (Intel Xeon).", "Together these used 78 vCPU-minutes."]}}